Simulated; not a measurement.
{"formula": "C14H11ClN2O4S", "space_group": "P2_1", "property": "Bader charges", "method": {"name": "r²SCAN+rVV10, with Bader's analysis of the density", "program": "our DFT code", "known_error": "In our tests on over 100 crystals, our DFT code's and VASP's mean charges of an element differed by 0.01 e in the median, and by about 0.3 e at most, in perchlorates, where our DFT code's match a calculation with all the electrons."}, "notes": ["Sites are numbered by element in the order of the structure's list, and are given only where an element's atoms differ by 0.05 e or more.", "A Bader charge is not an oxidation state: in a salt it's usually smaller, and in an alloy it also counts how the atoms share the space.", "Our own script averages the atoms' charges, and gives any maximum of the density on a bond between two like atoms of a non-metal or metalloid to those atoms.", "The remaining notes are on the crystal's structure and ground state.", "In a crystal of molecules, the gap in r²SCAN+rVV10 was typically 35 to 45% narrower than by G₀W₀ in our tests."], "values": {"mean_charges_e": {"C": 0.16, "H": 0.25, "O": -1.3, "N": -1.37, "S": 3.22, "Cl": -0.23}, "charges_of_unlike_sites_e": {"C1": 1.51, "C2": -0.02, "C3": -0.04, "C4": 0.94, "C5": -0.02, "C6": -0.05, "C7": -0.01, "C8": 0.0, "C9": -0.16, "C10": 0.03, "C11": -0.02, "C12": 0.0, "C13": 0.07, "C14": 0.01, "H1": 0.07, "H2": 0.46, "H3": 0.5, "H4": 0.51, "H5": 0.09, "H6": 0.63, "H7": 0.06, "H8": 0.12, "H9": 0.12, "H10": 0.08, "H11": 0.08, "O1": -1.39, "O2": -1.4, "O3": -1.25, "O4": -1.17, "N1": -1.25, "N2": -1.49}, "mean_basin_volumes_Å3": {"C": 10.0, "H": 4.8, "O": 17.6, "N": 14.8, "S": 5.5, "Cl": 28.7}}, "structure": {"cell": {"a": 8.057, "b": 6.984, "c": 12.166, "beta": 103.46}, "sites": [["C", "2a", 0.0132, 0, 0.4714], ["C", "2a", 0.1142, 0.4663, 0.3522], ["C", "2a", 0.1233, 0.4988, 0.4659], ["C", "2a", 0.247, 0.578, 0.6582], ["C", "2a", 0.2644, 0.4825, 0.315], ["C", "2a", 0.2765, 0.5449, 0.5405], ["C", "2a", 0.2972, 0.269, 0.7718], ["C", "2a", 0.3567, 0.4447, 0.7435], ["C", "2a", 0.366, 0.8728, 0.1381], ["C", "2a", 0.4032, 0.1472, 0.8472], ["C", "2a", 0.4174, 0.5315, 0.3899], ["C", "2a", 0.426, 0.5621, 0.5042], ["C", "2a", 0.4288, 0.699, 0.1075], ["C", "2a", 0.4742, 0.996, 0.2112], ["H", "2a", -0.0057, 0.4286, 0.2948], ["H", "2a", -0.002, 0.5536, 0.6986], ["H", "2a", 0.0316, 0.825, 0.9234], ["H", "2a", 0.0548, 0.0691, 0.9267], ["H", "2a", 0.1664, 0.227, 0.7357], ["H", "2a", 0.2418, 0.8517, 0.6305], ["H", "2a", 0.2623, 0.4567, 0.227], ["H", "2a", 0.3565, 0.011, 0.8699], ["H", "2a", 0.426, 0.1321, 0.2327], ["H", "2a", 0.4531, 0.0978, 0.4391], ["H", "2a", 0.4676, 0.0449, 0.6409], ["O", "2a", 0.051, 0.7879, 0.1346], ["O", "2a", 0.1323, 0.1285, 0.1356], ["O", "2a", 0.1679, 0.9771, 0.5085], ["O", "2a", 0.2834, 0.7665, 0.6962], ["N", "2a", 0.0645, 0.5347, 0.6383], ["N", "2a", 0.1029, 0.9398, 0.9587], ["S", "2a", 0.1478, 0.9363, 0.0949], ["Cl", "2a", 0.3023, 0.5429, 0.0136]], "relaxed_in": "r²SCAN+rVV10", "starting_structure": "a measured one from the Crystallography Open Database"}, "ground_state": {"method": "r²SCAN+rVV10", "program": "our DFT code", "energy_above_hull_meV_per_atom": 264, "magnetic_order": "none"}, "run_times": {"this_property": ["Our DFT code, r²SCAN+rVV10 single point with Bader charges (66 atoms, 60 k-points): 65 s on 16 vCPUs (Intel Xeon)."]}}